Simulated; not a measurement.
{"film": "amorphous In–Ga oxide (In:Ga = 1:1)", "defect": "one H in an oxygen vacancy", "method": "Plane-wave PAW DFT in VASP 6.6.1, with the potentials In_d, Ga_d_GW, Zn, O and H, at 450 eV, in a periodic amorphous cell of about 72 metal atoms, made self-consistent at the one k-point (¼, ¼, ¼). Each run begins with a rough one in PBEsol, which in a charged cell gives a BRMIX warning, as it starts from neutral atoms. Every run is a single point at a structure that r²SCAN relaxed in our DFT code, in a cell that a learned potential had quenched. A defect's structure is a minimum from a search about one site. It needn't be the lowest there, nor its charge the stable one. The cell has one defect for about 100 O, and a uniform background cancels any charge. Its O are matched to the perfect film's by the least movement, which also names any vacant site, and a distance from the defect is from the nearest of that site and its H. r²SCAN and LAK are meta-GGAs, and HSE06 is a screened hybrid. A quadrupole coupling, as NMR sees it, is C_Q = eQV_zz/h, where V_zz is the largest principal value in size of the electric field gradient at the nucleus, with the atoms at rest and no spin. η is that tensor's asymmetry, from 0 to 1, and near 1 the sign of C_Q means little. Q is 2.85783 for ²H, −25.58 for ¹⁷O, 772 for ¹¹⁵In, 107 for ⁷¹Ga and 122 for ⁶⁷Zn, in mb (Pyykkö, Mol. Phys. 116, 1328, 2018), the last good to 8%. The cores are frozen, so their polarisation is left out. The atoms described are any H, any hydroxyl's O, the nearest metal to any H on metal and, where electrons are trapped, the nearby metal or pair of metals whose spheres gain most s electrons in r²SCAN. Beside an H, those must also match the metals that hold the electrons in our DFT code. If that leaves no O or no metal, the most changed one is added, which is that within 4 Å whose 1s level the defect moves most, up or down. In, Ga and Zn count as bonded to O within 2.65, 2.35 and 2.5 Å, and to H within 2.45, 2.2 and 2.25, and H to O within 1.3.", "film's_making": "The film is modelled by 8 cubic, periodic and stoichiometric cells of 180 atoms, with no surface and no hydrogen of their own. A learned potential cooled each from a melt, at 10 K/ps from 1,900 to 700 K, at no pressure. r²SCAN relaxed the cells to zero pressure, though a cube keeps a shear stress of about 1 GPa, and aged them: it put a vacancy (neutral, and +2) or a proton at each O, or a hydride beside each metal atom, relaxed, undid that and relaxed again, and kept any form that was over 0.04 eV lower with no O–O or metal–metal bond. A wider search can still find lower ones. A sputtered or ALD film isn't made so, and its structure may differ.", "known_errors": "Against PySCF's r²SCAN with all electrons in 11 small molecules, the gradients at In, Ga and Zn were on average 10 to 12% too small with the usual potentials, and 2 to 4% with semicore ones, which free the next s and p shells. With either they were about 4% too small at O, and 3% too large at H. In four cells of amorphous InGaZnO₄, semicore potentials raised In's by 10%, Ga's by 9% and Zn's by 4%. No value here is corrected for that. In five defects' cells with the usual potentials, a cutoff of 600 eV or four k-points moved an element's in r²SCAN by under 1% on average. No larger cell was tried, and no second code has repeated a film.", "lab_check": "Against seven measured couplings of Zn, Ga and O in crystalline oxides and hydroxides, r²SCAN's median miss was 20%, which misses our bar of 15%, LAK's 20% and HSE06's 18%. r²SCAN's were 20 to 26% too small at three Ga, 43% at the one Zn, and up to 17% too large at three O. With semicore potentials, which we tried afterwards, its median miss was 18%. We found none at In or H, or in a film.", "series": "Quadrupole couplings: single H atoms in oxygen vacancies in amorphous In–Ga oxide (In:Ga = 1:1)", "cell": {"name": "cell 2, site 133", "atoms_with_no_defect": "In36 Ga36 O108", "side_Å": 13.21, "film's_density_g/cm³": 6.02}, "charge": "+1", "hydrogen_is": "H on metal", "metals_about_the_vacant_site_in_the_perfect_film": "In2Ga2", "atoms_within_4_Å_of_the_defect_or_described_below,_by_their_numbers_in_this_cell,_xyz_in_Å": "the vacant site: 1.22 1.14 -2.51; H 179: 0.00 0.00 0.00; Ga 50: 0.41 -1.10 1.03; O 156: 2.50 0.69 -1.29; Ga 61: 1.36 1.57 -0.18; In 24: 2.16 -0.79 -2.70; O 131: 0.24 -0.79 -3.35; Ga 47: 2.05 2.95 -3.76; O 136: -0.28 2.28 -0.68; O 73: 0.64 3.52 -2.76; O 88: 1.35 1.71 -4.93; O 93: 1.28 1.38 1.66; O 144: -2.22 -0.35 -1.31; O 100: 0.23 -2.63 -0.12; Ga 37: -1.88 1.45 -1.21; O 85: 2.25 -1.39 0.79; O 134: -2.28 1.34 0.85; In 3: -0.44 0.73 -4.79; O 132: 3.71 2.63 -3.16; O 137: -1.60 1.81 -3.22; O 120: -0.34 -1.32 2.68; O 165: 3.42 -0.19 -4.26; In 10: -0.60 2.46 1.86; O 141: 2.19 3.34 -0.35; In 35: 4.34 1.79 -1.35; In 26: -3.33 -0.69 0.47; Ga 41: -1.11 3.57 -3.37; Ga 59: 0.55 4.17 -0.95; O 172: -2.42 -2.64 0.84; In 6: -1.70 -1.51 -2.98; Ga 56: 2.06 -3.14 -0.16; Ga 51: -1.41 -3.46 -0.43; Ga 55: 3.76 -0.51 1.18", "nuclei": [{"nucleus": "²H of atom 179", "is": "an H on metal", "neighbours_(and_how_many_O_each_metal_has)": "Ga at 1.56 Å (3 O), Ga at 2.08 Å (4 O); nearest O at 2.39 and 2.51 Å", "C_Q_MHz": {"r²SCAN": 0.076, "LAK": 0.08, "HSE06": 0.077}, "η": {"r²SCAN": 0.2, "LAK": 0.2, "HSE06": 0.21}}, {"nucleus": "¹⁷O of atom 85", "is": "the most changed O within 4 Å", "neighbours_(and_how_many_O_each_metal_has)": "Ga at 1.79 Å (4 O), Ga at 1.89 Å (3 O), Ga at 2.00 Å (5 O)", "from_the_defect_Å": 2.77, "in_the_perfect_film": "Ga at 1.83 Å (5 O), Ga at 1.85 Å (4 O), Ga at 1.94 Å (5 O)", "moved_from_there_Å": 0.29, "in_the_perfect_film_in_r²SCAN": {"C_Q_MHz": 5.43, "η": 0.32}, "C_Q_MHz": {"r²SCAN": 6.05, "LAK": 5.7, "HSE06": 6.21}, "η": {"r²SCAN": 0.63, "LAK": 0.63, "HSE06": 0.64}}, {"nucleus": "⁷¹Ga of atom 50", "is": "the nearest metal to an H on metal", "neighbours": "O at 1.82, 1.89 and 1.93 Å; H at 1.56 Å; nearest metal Ga at 2.88 Å", "from_the_defect_Å": 1.56, "in_the_perfect_film": "O at 1.80, 1.85, 1.88 and 1.93 Å; nearest metal Ga at 2.87 Å", "moved_from_there_Å": 0.31, "in_the_perfect_film_in_r²SCAN": {"C_Q_MHz": -21.9, "η": 0.99}, "C_Q_MHz": {"r²SCAN": 26.1, "LAK": 26.3, "HSE06": 26.8}, "η": {"r²SCAN": 0.86, "LAK": 0.86, "HSE06": 0.87}}], "other_atoms_within_4_Å": {"columns": "the atom (and its neighbours), its distance from the defect in Å, C_Q in MHz in the perfect film in r²SCAN, the same here in r²SCAN, LAK and HSE06, and η here in r²SCAN", "rows": ["O 156 (In2Ga, was In2Ga2) 1.82 -0.69 5.60 5.25 5.83 0.50", "Ga 61 (4 O and 1 H, was 5 O) 2.08 14.0 21.7 22.0 22.4 0.69", "In 24 (4 O, was 5 O) 2.15 -223 -137 -137 -145 0.17", "O 131 (In3, was In3Ga) 2.32 -2.53 -4.70 4.34 -4.97 0.98", "Ga 47 (4 O, was 5 O) 2.36 -15.9 -17.6 -17.7 -18.5 0.85", "O 136 (InGa3) 2.39 3.39 4.60 4.40 4.69 0.96", "O 73 (Ga3) 2.46 6.12 6.64 6.27 6.80 0.51", "O 88 (In2Ga) 2.49 4.02 5.33 4.96 5.56 0.49", "O 93 (In2Ga, was InGa2) 2.51 4.56 4.41 4.19 4.57 0.25", "O 144 (In2Ga) 2.60 4.73 5.68 5.27 5.92 0.08", "O 100 (Ga3) 2.65 4.33 4.25 3.86 4.53 0.60", "Ga 37 (5 O) 2.66 15.1 13.5 13.9 14.0 0.90", "O 134 (In3Ga) 2.77 3.07 2.42 2.23 2.57 0.71", "In 3 (6 O) 2.85 -319 -299 -299 -315 0.48", "O 132 (In2Ga) 2.98 -4.58 -4.64 -4.41 -4.77 0.83", "O 137 (In2Ga2) 2.99 3.82 3.76 3.56 3.86 0.25", "O 120 (In2Ga) 3.00 5.72 5.98 5.58 6.25 0.73", "O 165 (In3Ga) 3.10 2.57 -2.93 -2.72 -3.11 0.77", "In 10 (7 O, was 6 O) 3.15 190 -229 -227 -241 0.54", "O 141 (Ga3) 3.23 5.46 5.16 4.86 5.33 0.40", "In 35 (5 O) 3.39 -154 -171 -170 -178 0.46", "In 26 (6 O) 3.44 -172 182 178 191 0.61", "Ga 41 (4 O) 3.48 -13.3 -14.5 -14.5 -15.0 0.70", "Ga 59 (5 O) 3.48 30.1 28.2 28.3 29.0 0.30", "O 172 (In2Ga) 3.68 5.12 4.62 4.33 4.83 0.66", "In 6 (5 O) 3.75 337 -272 -269 -287 0.90", "Ga 56 (5 O) 3.75 19.3 12.9 12.9 13.3 0.38", "Ga 51 (4 O) 3.76 26.9 26.7 26.6 27.5 0.91", "Ga 55 (4 O, was 5 O) 3.98 21.1 -23.6 -23.7 -24.7 0.40"]}, "run_times": ["r²SCAN ground state, with core levels and field gradients, in VASP, 2 runs (180 atoms): 407 to 885 s each on 16 vCPUs (AMD EPYC).", "LAK ground state, with core levels and field gradients, in VASP (180 atoms): 917 s on 16 vCPUs (AMD EPYC).", "HSE06 ground state, with core levels and field gradients, in VASP (180 atoms): 3,753 s on 16 vCPUs (AMD EPYC)."]}